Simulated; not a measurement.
{"formula": "Yb2MgS4", "space_group": "Fd-3m", "property": "magnetic ground state among collinear orders", "method": {"name": "r²SCAN", "program": "dft", "known_error": "On compounds of Ce, Yb and the actinides in our tests, it told rightly whether a magnet has a net moment or is an antiferromagnet in 29 of 41, and gave moments to 30 of 43 that have no magnetic order. Its competing phases and elements may have used any of our builds. Put on one zero, their energies agreed within 0.13 meV per atom in nine of ten, but about one magnetic run in fifty ended in another state."}, "notes": ["The moments are spins alone, and a site's is that within a sphere whose radius is about 0.4 of its atom's shortest bond.", "The values with spin–orbit coupling rest on a further run, with no atom moved and the spins started along c. All the others leave it out.", "r²SCAN binds trivalent Yb too weakly, by about 0.6 eV for each Yb atom beyond its usual error, and divalent YbCl₂ by 0.4, in our tests against measurement. It also puts Yb's filled 4f levels too high, which narrows the gap of a compound of divalent Yb or closes it.", "Beside the open 4f shell of trivalent Ce, Eu or Yb, the gap in r²SCAN usually opens at the 4f levels, and was 4 to 8 times too narrow in our tests on five oxides."], "caution": "Some of these results are doubtful; see the notes after them.", "values": {"magnetic_order": "antiferromagnetic", "kind_of_order_is_decided_in_this_method": false, "net_moment_μB_per_formula_unit": 0.0, "site_moments_μB": {"Yb": [0.75, -0.75]}, "with_spin_orbit": {"sizes_of_spin_moments_μB": {"Yb": 0.67}}, "without_it_on_the_same_k_points": {"sizes_of_spin_moments_μB": {"Yb": 0.75}}, "list_of_orders": [{"order": "the ground state's order (spins opposed in 2/3 of the Yb–Yb pairs at 3.89 Å and 1/3 at 6.74 Å)", "energy_meV_per_magnetic_atom": -15.7}, {"order": "spins opposed in 2/3 of the Yb–Yb pairs at 3.89 Å and 2/3 at 6.74 Å", "energy_meV_per_magnetic_atom": -11.0}, {"order": "spins opposed in half of the Yb–Yb pairs at 3.89 Å and half at 6.74 Å", "energy_meV_per_magnetic_atom": -9.7}, {"order": "spins opposed in 1/3 of the Yb–Yb pairs at 3.89 Å and 2/3 at 6.74 Å", "energy_meV_per_magnetic_atom": -9.5}, {"order": "parallel spins", "energy_meV_per_magnetic_atom": 0}]}, "structure": {"origin_choice": 2, "cell": {"a": 11.009}, "sites": [["Yb", "16c", 0, 0, 0], ["Mg", "8b", 0.375, 0.375, 0.375], ["S", "32e", 0.2453, 0.2453, 0.2453]], "relaxed_in": "r²SCAN", "starting_structure": "a measured one from the Crystallography Open Database"}, "measured": ["The measured magnetic order is antiferromagnetic, in an incommensurate pattern, by muon spin rotation, on a polycrystal (from the report “Geometrically Frustrated Magnetism in the Heisenberg Pyrochlore Antiferromagnets AYb2X4 (A = Cd and Mg, X = S and Se)”).", "A real order can be non-collinear, or repeat over a longer distance than any of the few arrangements that are calculated."], "ground_state": {"method": "r²SCAN", "program": "dft", "energy_above_hull_meV_per_atom": 57}, "notes_on_the_results": {"notes": ["By their coarse meshes of k-points, the list's energies can be several meV off.", "Learned potentials relaxed some other structures of this formula and put them higher, and DFT didn't calculate them, so one may still be lower.", "The magnetic order is undecided, since the states that were compared may fill their orbitals differently. The values are for the one that ends lowest. Spins are opposed in 2/3 of the Yb–Yb pairs at 3.89 Å.", "This is the lowest state found from six collinear starts. The list's distances and energies, per Yb, are from rougher runs with fewer k-points, on the structure relaxed from parallel spins. With the full k-points, and relaxed only where that promised a gain, this state lies 16.2 meV per Yb below parallel spins. Relaxing this order promised next to no gain, so its structure is the one to which the parallel start relaxed. The list leaves out the state without moments, which lies at +199.", "In our runs on such 4f spins, the parallel order and the best opposed one mostly lie within a few meV, so a difference this large probably comes from another filling of the 4f orbitals. So the order is in doubt.", "The ground state's band edges weren't searched for again with spin–orbit coupling, so its gap with that may be too wide."]}}